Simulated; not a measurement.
{"conductor": "WSi2 (C11b)", "boundary": "(105)[010] symmetric tilt boundary", "disorientation_deg": 52, "series": ["The resistance of grain boundaries in WSi2 (C11b): symmetric tilt about [010]", "The resistance of the (105)[010] symmetric tilt boundary in C11b conductors"], "method": "Landauer transmission at zero bias between two semi-infinite perfect crystals, from plane-wave PAW DFT in our DFT code, in r²SCAN, PBEsol, LAK (the meta-GGA of Lebeda, Aschebrock and Kümmel) and PBEsol+SOC (with spin–orbit coupling), all on one structure. The junction's potential comes from a slab of 145 atoms, with about 25 Å or more of each crystal, k-points that span 38 Å or more, a Gaussian smearing of 0.1 eV and no search for lower electronic states. The program then solved that slab again with Fermi–Dirac occupations at 300 K, on k-points that it chose for an error of 1% in the resistance (303 inequivalent ones in r²SCAN, where the table of runs counts the first run's). Each crystal's potential comes from a bulk run of its own. The plane waves fade out smoothly around 330 eV in r²SCAN, 330 eV in PBEsol, 570 eV in LAK and 330 eV in PBEsol+SOC. The conductance per area, G, is averaged over the electrons' energies at 300 K, with the atoms at rest, and is summed over 778 inequivalent k-points in r²SCAN, which the program refined. With G₁ and G₂ the perfect crystals' ballistic conductances, the specific resistance is 1/G − (1/G₁ + 1/G₂)/2, a formula that takes the arriving electrons' directions to be randomised. 1 fΩ m² is 10⁻¹⁵ Ω m².", "structure_found_by": "The clean boundary is flat, ordered and at 0 K. 632 trials on interatomic potentials, ranked by the learned potential PET-MAD, proposed its forms, at the crystal's own composition. r²SCAN relaxed the best in a periodic bicrystal, whose boundaries are about 13 Å apart, and this is the lowest that ended soundly, or the simplest that ties with it. It was then set between two perfect crystals at r²SCAN's lattice, which were held at the offset of that bicrystal's grains, and r²SCAN relaxed the 18 Å between them again, in a slab with about 7 Å or more of each.", "tests": "On 15 ordered grain boundaries in 11 conductors, 25 Å of each crystal in the slab changed the resistance by at most 0.5%. Relaxing a region about 10 Å thicker around each of those boundaries changed its resistance by at most 2%. As a second code, SIESTA with TBtrans repeated 200 of our smaller ordered boundaries in PBEsol, on the same structures and by the same formula. Of those, 95 had a guest, and 183 were drawn at random. It gave no result on 2 more. Our DFT code's whole resistance differed from SIESTA's by a median 1.3%, and by at most 20%.", "lab_check": "We found no usable measurement of the resistance of a boundary or fault in such a compound. On elemental metals' clean boundaries this method missed its lab check, as in earlier studies, since real polycrystals resisted up to several times as much.", "doubts": ["Some of these results are doubtful; see the notes after them."], "results": {"r²SCAN": {"specific_resistance_fOhm_m2": 7.77, "conductance_per_fOhm_m2": 0.06997, "perfect_crystal's_ballistic_conductance_per_fOhm_m2": 0.153, "percent_of_channels_reflected": 54.4, "program's_estimate_of_the_k_sum's_error_in_the_conductance_percent": 0.5}, "PBEsol": {"specific_resistance_fOhm_m2": 6.5, "conductance_per_fOhm_m2": 0.08035, "perfect_crystal's_ballistic_conductance_per_fOhm_m2": 0.168, "percent_of_channels_reflected": 52.2, "program's_estimate_of_the_k_sum's_error_in_the_conductance_percent": 0.6}, "LAK": {"specific_resistance_fOhm_m2": 8.31, "conductance_per_fOhm_m2": 0.0657, "perfect_crystal's_ballistic_conductance_per_fOhm_m2": 0.145, "percent_of_channels_reflected": 54.6, "program's_estimate_of_the_k_sum's_error_in_the_conductance_percent": 0.5}, "PBEsol+SOC": {"specific_resistance_fOhm_m2": 6.65, "conductance_per_fOhm_m2": 0.07852, "perfect_crystal's_ballistic_conductance_per_fOhm_m2": 0.164, "percent_of_channels_reflected": 52.2, "program's_estimate_of_the_k_sum's_error_in_the_conductance_percent": 0.5}}, "range_across_methods_as_percent_of_their_mean": 24.7, "resistivity_that_one_such_boundary_across_a_line_every_10_nm_would_add_uOhm_cm": {"r²SCAN": 77.7, "PBEsol": 65.0, "LAK": 83.1, "PBEsol+SOC": 66.5}, "copper_calculated_likewise": {"boundary": "Σ5 (210)[001] symmetric tilt boundary", "specific_resistance_fOhm_m2": {"r²SCAN": 0.142, "PBEsol": 0.14, "LAK": 0.146}, "this_boundary's_over_that": {"r²SCAN": 55, "PBEsol": 46, "LAK": 57}}, "the_boundary": {"about": "In r²SCAN, for the clean boundary in the periodic bicrystal. A bond joins unlike atoms within 3.27 Å. An atom is disturbed if its neighbours lie, as a root mean square, over a tenth of the shortest bond from their places in either grain.", "lattice_constants_A": [3.212, 3.212, 7.804], "energy_J_m2": 1.802, "excess_volume_A3_per_A2": 0.25, "repeat's_area_A2": 28.7, "the_boundary's_plane_is": "a mirror", "disturbed_atoms_per_nm2": 24.4, "net_bonds_missing_per_nm2": 7.0, "shortest_distances_A": {"bicrystal": {"Si–Si": 2.3, "Si–W": 2.43, "W–W": 3.15}, "bulk": {"Si–Si": 2.58, "Si–W": 2.61, "W–W": 3.21}}}, "its_electrons": {"method": "r²SCAN", "percent_reflected_at_0.15_eV_below_the_Fermi_level_at_it_and_0.15_eV_above": [60, 54, 48], "least_and_most_Bader_charge_e": {"between_the_crystals": {"Si": [-0.13, 0.01], "W": [-0.03, 0.18]}, "in_the_lower_crystal": {"Si": -0.04, "W": 0.08}}}, "structure": {"repeat_in_the_plane_A": [[3.2116, 0.0, 0.0], [-1.6058, 8.9269, 0.0]], "lower_crystal": {"fills_the_heights_below_A": 3.634, "vectors_A": [[3.2116, 0.0, 0.0], [-1.6058, 8.9269, 0.0], [0.0, -2.8886, 1.4038]], "atoms_A": [["W", 1.606, 1.183, 1.528], ["Si", 1.606, 2.325, 3.878], ["Si", 1.606, 3.452, 6.197]]}, "atoms_between_A": [["Si", 1.606, 2.33, 3.876], ["W", 0.0, 4.333, 4.346], ["Si", 1.606, 6.342, 4.79], ["Si", 0.0, 8.369, 5.273], ["W", 0.0, 1.454, 5.747], ["Si", 1.606, 3.455, 6.209], ["Si", 0.0, 5.47, 6.697], ["W", 1.606, 7.493, 7.12], ["Si", 1.606, 0.589, 7.593], ["Si", 0.0, 2.602, 8.119], ["W", 1.606, 4.58, 8.582], ["Si", 0.0, 6.598, 8.976], ["Si", 1.606, 8.648, 9.416], ["W", 1.606, 1.722, 9.993], ["Si", 0.0, 3.683, 10.549], ["Si", 1.606, 5.694, 10.875], ["W", 0.0, 7.748, 11.208], ["Si", 0.0, 0.816, 11.733], ["Si", 1.606, 7.035, 12.883], ["W", 0.0, 4.992, 12.883], ["Si", 1.606, 2.962, 12.883], ["Si", 0.0, 0.816, 14.032], ["W", 0.0, 7.748, 14.558], ["Si", 1.606, 5.694, 14.89], ["Si", 0.0, 3.683, 15.216], ["W", 1.606, 1.722, 15.772], ["Si", 1.606, 8.648, 16.35], ["Si", 0.0, 6.598, 16.789], ["W", 1.606, 4.58, 17.184], ["Si", 0.0, 2.602, 17.647], ["Si", 1.606, 0.589, 18.173], ["W", 1.606, 7.493, 18.646], ["Si", 0.0, 5.47, 19.069], ["Si", 1.606, 3.455, 19.557], ["W", 0.0, 1.454, 20.019], ["Si", 0.0, 8.369, 20.493], ["Si", 1.606, 6.342, 20.976], ["W", 0.0, 4.333, 21.419], ["Si", 1.606, 2.33, 21.89]], "upper_crystal": {"fills_the_heights_above_A": 22.132, "vectors_A": [[-3.2116, 0.0, 0.0], [1.6058, -8.9269, 0.0], [0.0, 2.8886, 1.4038]], "atoms_A": [["W", 0.0, 7.744, 14.411], ["Si", 0.0, 6.602, 16.761], ["Si", 0.0, 5.475, 19.08]]}}, "notes_on_the_results": {"doubts": ["In r²SCAN, PBEsol, LAK and PBEsol+SOC: a crystal has few channels. ", "In the transmission's longer slab r²SCAN leaves a force of 0.15 eV/Å on a relaxed atom."]}, "run_times": ["r²SCAN relaxation between two leads, in our DFT code (69 atoms): 11 s on one H200.", "r²SCAN transmission in our DFT code (145 atoms): 250 s on one H200.", "PBEsol transmission in our DFT code (145 atoms): 225 s on one H200.", "LAK transmission in our DFT code (145 atoms): 376 s on one H200.", "PBEsol+SOC transmission in our DFT code (145 atoms): 3,484 s on one H200."]}